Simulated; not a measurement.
{"formula": "UVP", "space_group": "Pnma", "property": "magnetic ground state among collinear orders", "method": {"name": "r²SCAN", "program": "dft", "known_error": "On compounds of Ce, Yb and the actinides in our tests, it told rightly whether a magnet has a net moment or is an antiferromagnet in 29 of 41, and gave moments to 30 of 43 that have no magnetic order. Its competing phases and elements may have used any of our builds. Put on one zero, their energies agreed within 0.13 meV per atom in nine of ten, but about one magnetic run in fifty ended in another state."}, "notes": ["The moments are spins alone, and a site's is that within a sphere whose radius is about 0.4 of its atom's shortest bond.", "The values with spin–orbit coupling rest on a further run, with no atom moved and the spins started along c. All the others leave it out. A small change in an actinide's spin doesn't show that the coupling matters little.", "A partly filled 5f shell has several states in r²SCAN, and a calculation can end in one that is up to 0.1 eV per atom above the lowest, with another gap and another ranking of the magnetic orders. In our tests, r²SCAN's volumes for metals with moments on uranium ran from 4% too small to 7% too large.", "The moments on uranium are the spins alone, without the orbital moment, which opposes the spin and is usually as large or larger. The real moments on uranium, and their order, may be quite different, and in many such metals they vanish.", "DFT can miss strong correlation in the 5f bands of uranium, so the real states at the Fermi level may be quite different.", "r²SCAN can give a metal moments that are too large, or that the real one lacks, and can choose the wrong order."], "caution": "Some of these results are doubtful; see the notes after them.", "values": {"magnetic_order": "ferromagnetic", "kind_of_order_is_decided_in_this_method": false, "net_moment_μB_per_formula_unit": 1.25, "magnetisation_T": 0.31, "site_moments_μB": {"U": 1.03, "V": -0.03}, "spin_polarisation_at_fermi_level_percent": -11, "with_spin_orbit": {"sizes_of_spin_moments_μB": {"U": 0.93}, "net_spin_moment_μB_per_formula_unit": 1.18}, "without_it_on_the_same_k_points": {"sizes_of_spin_moments_μB": {"U": 1.03}, "net_spin_moment_μB_per_formula_unit": 1.26}, "list_of_orders": [{"order": "parallel spins", "energy_meV_per_magnetic_atom": 0}, {"order": "spins opposed in none of the U–U pairs at 2.60 Å and all at 4.08 Å", "energy_meV_per_magnetic_atom": 3.1}, {"order": "spins opposed in none of the U–U pairs at 2.60 Å and half at 4.08 Å", "energy_meV_per_magnetic_atom": 5.1}, {"order": "spins opposed in 1/4 of the U–U pairs at 2.60 Å and 1/4 at 4.08 Å", "energy_meV_per_magnetic_atom": 26}, {"order": "spins opposed in all of the U–U pairs at 2.60 Å and all at 4.08 Å (0.4 μB on U)", "energy_meV_per_magnetic_atom": 78}]}, "structure": {"cell": {"a": 7.269, "b": 3.486, "c": 7.562}, "sites": [["U", "4c", 0.0168, 0.25, 0.1268], ["V", "4c", 0.1254, 0.25, 0.5676], ["P", "4c", 0.2985, 0.25, 0.8581]], "relaxed_in": "r²SCAN", "starting_structure": "a calculated one from the Alexandria database"}, "ground_state": {"method": "r²SCAN", "program": "dft", "energy_above_hull_meV_per_atom": 73}, "notes_on_the_results": {"notes": ["By their coarse meshes of k-points, the list's energies can be several meV off.", "The polarisation is averaged over about 0.1 eV, and is negative since it favours the minority spin.", "The magnetic order is undecided, since the lowest states are too close to rank with confidence. One of them has opposed spins and no net moment, and the values are for another.", "This is the lowest state found from 15 collinear starts. The list's distances and energies, per U, are from rougher runs with fewer k-points, on the structure relaxed from parallel spins. With the two compared states relaxed and with the full k-points, the best other state lies 2.2 meV per U higher. The list leaves out further states, from +31 up."]}}